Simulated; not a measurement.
{"formula": "ZrP2S6", "space_group": "P4_2/m", "property": "lattice thermal conductivity", "of": {"temperature_K": 300}, "method": {"name": "the phonons' Boltzmann equation with three-phonon, four-phonon and isotope scattering, and wave-like tunnelling between branches, on forces from r²SCAN", "program": "The DFT code, phono3py 4.13 and FourPhonon 1.3, with our own scripts for the force constants", "known_error": "In our test of r²SCAN near 300 K on 44 crystals that are bonded in three dimensions, it lay typically 13% above single crystals' measured values and 50% above polycrystals', and one in ten was off by a factor of 2."}, "notes": ["The crystal is taken as perfectly ordered, and any mixing of its elements on one kind of site, as in a solid solution, would usually lower the conductivity, and greatly if their masses differ widely.", "The conductivity is a mean over directions, for the perfect lattice as it is at 0 K, whether or not that survives to this temperature.", "The force constants were fitted to the forces in 78 randomly displaced supercells, with Born charges found by perturbation theory with r²SCAN.", "The strongest bonds set the cubic forces' share, which says little of a loosely held atom.", "The carriers' medians are weighted by the heat that each mode carries, and that of the free path needn't be the product of the other two. These medians follow whichever modes still carry the heat, so more scattering can raise them.", "Branches are counted from the lowest at each wavevector.", "The phonons' mesh has 405 wavevectors, and a listed mode's share of the heat is that of all its equivalent wavevectors together. The modes nearest Γ also stand for the longer waves that the mesh misses, so their shares, and those of the lowest frequencies, depend on the mesh.", "Tunnelling between branches is in the conductivity, and is left out of the shares of the heat and of the medians.", "The grains' walls are taken to scatter every phonon. The values by axis within one grain have the bulk crystal's tunnelling.", "An element's sites are numbered in the order in which the structure lists them.", "Wavevectors q are in the reciprocal axes of the conventional cell.", "The remaining notes are on the crystal's structure and ground state.", "The gap in r²SCAN is typically 20 to 30% too narrow, by our tests."], "structure": {"cell": {"a": 6.8, "c": 9.548}, "sites": [["Zr", "2e", 0, 0, 0.25], ["P", "4j", 0.0554, 0.3431, 0], ["S", "4j", 0.1807, 0.8405, 0], ["S", "8k", 0.207, 0.3066, 0.1791]], "relaxed_in": "r²SCAN", "starting_structure": "a calculated one from the Materials Project"}, "values": {"conductivity_W_per_m_K": 1.9, "conductivity_by_axis_W_per_m_K": {"a": 2.0, "b": 2.0, "c": 1.8}, "isotopically_pure_conductivity_W_per_m_K": 1.9, "conductivity_in_100_nm_grains_W_per_m_K": 1.3, "conductivity_by_axis_within_one_100_nm_grain_W_per_m_K": {"a": 1.2, "b": 1.2, "c": 1.4}, "frequency_below_which_heat_is_carried_in_100_nm_grains_cm-1": {"50%": 44, "90%": 165}, "percent_of_heat_by_the_lowest_three_branches_in_100_nm_grains": 73, "lattice_thermal_diffusivity_mm2_per_s": 1.3, "isochoric_heat_capacity_MJ_per_m3_K": 1.42, "heat_carriers": {"median_free_path_nm": 37, "median_speed_km_per_s": 2.3, "median_lifetime_ps": 16, "percent_of_heat_capacity_that_carries_half_the_heat": 0.69}, "frequency_below_which_heat_is_carried_cm-1": {"50%": 35, "90%": 91}, "percent_of_heat_by_frequency_cm-1": {"0 to 20": 15, "20 to 40": 42, "40 to 60": 24, "60 to 80": 8, "80 to 100": 2, "100 to 120": 1, "120 to 140": 1, "140 to 160": 1, "160 to 180": 1, "180 to 200": 1, "over 200": 5}, "percent_of_heat_by_branch": {"1": 30, "2": 22, "3": 30, "4": 2, "5": 2, "6": 2, "7 to 54": 12}, "modes_that_carry_the_most_heat": [{"branch": 3, "at": "q = (1/9, 0, 0)", "equivalent_wavevectors": 4, "frequency_cm-1": 22, "speed_km_per_s": 3.8, "lifetime_ps": 67, "percent_of_heat": 8.2}, {"branch": 3, "at": "q = (1/9, 1/9, 0)", "equivalent_wavevectors": 4, "frequency_cm-1": 25, "speed_km_per_s": 3.1, "lifetime_ps": 58, "percent_of_heat": 4.4}, {"branch": 1, "at": "q = (1/9, 0, 0)", "equivalent_wavevectors": 4, "frequency_cm-1": 8, "speed_km_per_s": 1.5, "lifetime_ps": 200, "percent_of_heat": 3.7}, {"branch": 2, "at": "q = (1/9, 0, 0)", "equivalent_wavevectors": 4, "frequency_cm-1": 13, "speed_km_per_s": 2.3, "lifetime_ps": 76, "percent_of_heat": 3.5}, {"branch": 2, "at": "q = (1/9, 0, 1/5)", "equivalent_wavevectors": 8, "frequency_cm-1": 25, "speed_km_per_s": 2.6, "lifetime_ps": 22, "percent_of_heat": 2.8}, {"branch": 3, "at": "q = (1/9, 0, 1/5)", "equivalent_wavevectors": 8, "frequency_cm-1": 44, "speed_km_per_s": 5.1, "lifetime_ps": 6.0, "percent_of_heat": 2.7}, {"branch": 2, "at": "q = (1/9, 1/9, 0)", "equivalent_wavevectors": 4, "frequency_cm-1": 21, "speed_km_per_s": 2.6, "lifetime_ps": 51, "percent_of_heat": 2.6}, {"branch": 1, "at": "q = (1/9, 0, 1/5)", "equivalent_wavevectors": 8, "frequency_cm-1": 19, "speed_km_per_s": 2.3, "lifetime_ps": 26, "percent_of_heat": 2.5}], "heat_capacity_weighted_anharmonic_linewidth_percent_of_frequency": 2.4, "cubic_forces_at_classical_thermal_displacements_percent_of_harmonic": 15, "four_phonon_percent_of_heat_carrying_phonons_scattering": 9, "tunnelling_percent_of_conductivity": 8}, "ground_state": {"method": "r²SCAN", "program": "dft", "energy_above_hull_meV_per_atom": 0, "magnetic_order": "none"}, "notes_on_the_results": {"notes": ["The conductivity would be 10% higher without four-phonon scattering, and unchanged in the relaxation-time approximation.", "Our own correction for the longest sound waves, which phono3py's mesh samples poorly, gives 14% of the conductivity.", "Tunnelling isn't calculated again for the mean values without four-phonon scattering, with one isotope of each element and in grains, but is held at 0.15 W/(m K).", "By the fitted force constants, the lowest optical mode at Γ is 58 cm⁻¹, with 80% of its kinetic energy on S (70% on S2) and 17% on Zr; and the lowest mode of the waves that double the cell, at X, is 33 cm⁻¹, moving the atoms mostly perpendicular to c, with 53% of its kinetic energy on S (31% on S2 and 23% on S1), 33% on Zr and 14% on P. Under 40 cm⁻¹ the fit can be off by tens of cm⁻¹, and can hide a weak instability.", "A separate calculation of its harmonic spectrum, by frozen waves, found no imaginary mode at its own wavevectors."]}, "run_times": {"this_property": ["Drawing of randomly displaced supercells: 2 s on 4 vCPUs (AMD EPYC).", "r²SCAN single point, 82 runs: from 9 s (54 atoms, 6 k-points) to 39 s (90 atoms, 2×2×2 k-mesh) on 16 vCPUs (AMD EPYC), summing to 23 min.", "r²SCAN DFPT permittivity and Born charges with their ground state (18 atoms, 36 k-points, further k-points of its own for the field's response): 35 s on 16 vCPUs (AMD EPYC).", "phono3py and FourPhonon, phonon Boltzmann transport with three-phonon scattering and randomly sampled four-phonon processes, after a fit of force constants to given forces (18 atoms, 405 three-phonon q-points): 5.7 min on 16 vCPUs (AMD EPYC).", "Together these used 7.7 vCPU-hours."]}}